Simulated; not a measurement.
{"formula": "CaLaCo2Ge4", "space_group": "Amm2", "property": "magnetic ground state among collinear orders", "method": {"name": "r²SCAN", "program": "dft", "known_error": "On metals of V to Ni other than oxides and halides in our tests, it told rightly whether a magnet has a net moment or is an antiferromagnet in 82 of 96, made strong magnets' net moments 14% too large on average, and gave moments to 13 of 22 that have no magnetic order. Its competing phases and elements may have used any of our builds. Put on one zero, their energies agreed within 0.13 meV per atom in nine of ten, but about one magnetic run in fifty ended in another state."}, "notes": ["The moments are spins alone, and a site's is that within a sphere whose radius is about 0.4 of its atom's shortest bond.", "A label such as Co1 counts that element's sites, in the structure's order.", "r²SCAN puts the magnetic metals Cr, Fe and Co too low in energy beside many of their compounds, so one that has been made can seem unstable, most of all where that element is among its competing phases.", "Plain r²SCAN's moments in the antiferromagnetic metals that we tested were about right where the measured ones are large, but 1 to 2 μB too high where those are about 2 μB or less. Plain r²SCAN also gives moments, small or large, to many metals that have no magnetic order."], "caution": "Some of these results are doubtful; see the notes after them.", "values": {"magnetic_order": "antiferromagnetic", "kind_of_order_is_decided_in_this_method": true, "net_moment_μB_per_formula_unit": 0.0, "site_moments_μB": {"Co1": [0.9, -0.9]}, "list_of_orders": [{"order": "the ground state's order (spins opposed in all of the Co1–Co1 pairs at 4.18 Å)", "energy_meV_per_magnetic_atom": -5.7}, {"order": "no moments", "energy_meV_per_magnetic_atom": 0}]}, "structure": {"cell": {"a": 4.159, "b": 4.301, "c": 16.799}, "sites": [["Ca", "2a", 0, 0, 0], ["La", "2b", 0.5, 0, 0.2178], ["Co", "2a", 0, 0, 0.7882], ["Co", "2b", 0.5, 0, 0.4252], ["Ge", "2a", 0, 0, 0.3601], ["Ge", "2a", 0, 0, 0.6503], ["Ge", "2b", 0.5, 0, 0.5605], ["Ge", "2b", 0.5, 0, 0.8599]], "relaxed_in": "r²SCAN", "starting_structure": "a calculated one from the Open Quantum Materials Database"}, "ground_state": {"method": "r²SCAN", "program": "dft", "energy_above_hull_meV_per_atom": 34}, "notes_on_the_results": {"notes": ["By their coarse meshes of k-points, the list's energies can be several meV off.", "Spins are opposed in all of the Co1–Co1 pairs at 4.16 Å and in all at 4.30 Å. The spins form alternating (111) layers, 2.9 Å apart. Only some starts reach its moments, and DFT often gives such a metal moments that the real one lacks, so this one's may not be real.", "This is the lowest state found from 11 collinear starts. The list's distances and energies, per magnetic atom, are from rougher runs with fewer k-points, on the structure relaxed from parallel spins. With the two compared states relaxed and with the full k-points, this state lies 12.9 meV per magnetic atom below the state without moments. The atoms that count as magnetic here are half of the Co."]}}